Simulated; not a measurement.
{"formula": "Na2Pd3O4", "space_group": "Immm", "property": "refractive index and optical absorption", "method": {"name": "r²SCAN by independent particles, moved to HSE06's gap, without excitons, local fields, phonons or spin–orbit coupling", "program": "dft", "known_error": "In our tests on 54 crystals with direct gaps over 1.2 eV, it missed the refractive index measured below the gap by 3% on average, while Abbe numbers were about a quarter too high, and absorption near the edge was often only half the measured."}, "notes": ["The onsets share the error of HSE06's gap. We have no test on such crystals, and in our tests on nine compounds of Pd, Pt or Ir without moments, none an oxide, fluoride or chloride, HSE06 missed the measured gap by 0.3 eV on average, either way.", "Coordinates of k are in the reciprocal axes of the conventional cell."], "caution": "Some of these results are doubtful; see the notes after them.", "structure": {"cell": {"a": 3.056, "b": 5.467, "c": 13.136}, "sites": [["Na", "4i", 0, 0, 0.2018], ["Pd", "2b", 0, 0.5, 0.5], ["Pd", "4j", 0.5, 0, 0.3932], ["O", "8l", 0, 0.2464, 0.3842]], "relaxed_in": "r²SCAN", "starting_structure": "a calculated one from the Materials Project"}, "values": {"refractive_index_at_long_wavelengths": 2.56, "electronic_permittivity": 6.53, "refractive_index_at_589_nm": 2.8, "refractive_index_at_589_nm_by_polarisation": {"along a": 2.83, "along b": 3.12, "along c": 2.41}, "birefringence_at_long_wavelengths": 0.486, "birefringence_at_589_nm": 0.709, "abbe_number": null, "onset_of_direct_absorption_at_1_per_μm_eV": 2.82, "onset_above_band_gap_eV": 0.83, "onset_of_direct_absorption_at_10_per_μm_eV": 2.94, "direct_absorption_at_589_nm_per_μm": 0.01, "efficiency_of_an_ideal_solar_cell_0.5_μm_thick_by_direct_absorption_percent": 5.2}, "ground_state": {"method": "r²SCAN", "program": "dft", "energy_above_hull_meV_per_atom": 0, "magnetic_order": "none"}, "notes_on_the_results": {"notes": ["Every transition is moved up by 1.43 eV, which makes the least direct gap 2.01 eV, as in HSE06. The band gap in HSE06 is 1.98 eV, and without phonons nothing is absorbed between the two.", "The transition across r²SCAN's least direct gap, at the zone-boundary point k = (0.5, 0, 0.5), is forbidden or nearly so: its Kane energy 2|p|²/m is under 0.01 eV. No transition at that point up to 3.0 eV higher has a mean Kane energy of 1 eV.", "Direct absorption that is under 1 per μm, but can still matter in a thick piece, begins at the least direct gap of 2.01 eV.", "Some polarisation reaches 1 per μm at 2.80 eV, and at 3.13 eV all of them do, a spread of 0.33 eV. By axis, it is first reached at 2.92 eV along a, 2.80 eV along b and 3.13 eV along c.", "Up to 9 eV, the mean ε₂, smoothed, has peaks of 9.5 at 4.3 eV and 9.1 at 7.2 eV.", "Light of 589 nm lies above the direct gap, so the index there is the real part of a complex one, which we haven't tested and which can change fast with the wavelength. The mean index rises by 0.2898 from 656 to 486 nm, for an Abbe number of 6.2, which doesn't count, since the crystal absorbs at or near those wavelengths.", "Sunlight (AM1.5G) offers 14.9 mA/cm² above the band gap of 1.98 eV, of which a film 500 nm thick on a mirror, with no reflection at its front, absorbs 3.5. With only the radiative loss of a perfect absorber with that gap, a film's efficiency would be 5.2%. That is as uncertain as the absorption near the edge.", "The shift exceeds the gap that it corrects, so the strength of the absorption near the edge is uncertain.", "The remaining notes are on the crystal's structure and ground state.", "In our tests on compounds of Rh, Ir, Pd, Pt or Au with oxygen or a halogen, so narrow a gap in r²SCAN was typically 45 to 65% narrower than HSE06's, which may itself be too wide."]}, "run_times": {"this_property": ["HSE06 single point with band energies (9 atoms, 135 k-points, bands at 6 k-points): 11 s on 16 vCPUs (AMD EPYC).", "r²SCAN single point with independent-particle optics, 2 runs (9 atoms, 320 k-points): 16 s (1 k-point for the optics, 27 empty bands) and 4.7 min (41 empty bands) on 4 vCPUs (AMD EPYC).", "Together these used 23 vCPU-minutes."]}}